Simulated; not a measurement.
{"formula": "KGaP2S7", "space_group": "C2", "property": "Bader charges", "method": {"name": "r²SCAN, with Bader's analysis of the density", "program": "our DFT code", "known_error": "In our tests on over 100 crystals, our DFT code's and VASP's mean charges of an element differed by 0.01 e in the median, and by about 0.3 e at most, in perchlorates, where our DFT code's match a calculation with all the electrons."}, "notes": ["Sites are numbered by element in the order of the structure's list, and are given only where an element's atoms differ by 0.05 e or more.", "A Bader charge is not an oxidation state: in a salt it's usually smaller, and in an alloy it also counts how the atoms share the space.", "Our own script averages the atoms' charges, and gives any maximum of the density on a bond between two like atoms of a non-metal or metalloid to those atoms.", "The remaining notes are on the crystal's structure and ground state.", "The gap in r²SCAN is typically 20 to 30% too narrow, by our tests."], "values": {"mean_charges_e": {"K": 0.88, "Ga": 1.4, "P": 1.6, "S": -0.78}, "charges_of_unlike_sites_e": {"S1": -0.63, "S2": -0.82, "S3": -0.8, "S4": -0.82}, "mean_basin_volumes_Å3": {"K": 23.4, "Ga": 10.6, "P": 10.3, "S": 30.0}}, "structure": {"cell": {"a": 8.603, "b": 9.757, "c": 6.413, "beta": 97.05}, "sites": [["K", "2a", 0, 0, 0], ["Ga", "2b", 0, 0.595, 0.5], ["P", "4c", 0.2025, 0.254, 0.5764], ["S", "2b", 0, 0.1267, 0.5], ["S", "4c", 0.1475, 0.4251, 0.7296], ["S", "4c", 0.1651, 0.6288, 0.2203], ["S", "4c", 0.1841, 0.7734, 0.6782]], "relaxed_in": "r²SCAN", "starting_structure": "a calculated one from the Open Quantum Materials Database"}, "ground_state": {"method": "r²SCAN", "program": "our DFT code", "energy_above_hull_meV_per_atom": 28, "magnetic_order": "none"}, "run_times": {"this_property": ["Our DFT code, r²SCAN single point with Bader charges (11 atoms, 150 k-points): 41 s on 4 vCPUs (Intel Xeon)."]}}